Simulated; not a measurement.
{"formula": "KNaS2O7", "space_group": "P-1", "property": "spin–orbit splittings at the band edges", "method": {"name": "r²SCAN with spin–orbit coupling", "program": "dft", "known_error": "In our tests on 11 semiconductors with no atom heavier than tellurium, r²SCAN's split-off energies were typically 5% under the measured ones (in Carrier and Wei, arXiv:cond-mat/0403409), while its gaps are usually too narrow, and its spin splittings have had only one test against measurement (Sakano et al., arXiv:1205.3005)."}, "notes": ["The bands, and so the gap, were made self-consistent with spin–orbit coupling, with no atom moved.", "The crystal has an inversion, which with time reversal keeps every level twofold, so no band's spins are split.", "Coordinates of k are in the reciprocal axes of the conventional cell.", "The remaining notes are on the crystal's structure and ground state.", "The gap in r²SCAN is typically 20 to 30% too narrow, by our tests."], "structure": {"cell": {"a": 5.887, "b": 7.161, "c": 7.41, "alpha": 100.98, "beta": 90.63, "gamma": 95.45}, "sites": [["K", "2i", 0.2179, 0.2778, 0.4333], ["Na", "2i", 0.1952, 0.1516, 0.9003], ["S", "2i", 0.2808, 0.671, 0.9039], ["S", "2i", 0.2982, 0.7787, 0.3067], ["O", "2i", 0.1087, 0.8953, 0.3085], ["O", "2i", 0.1073, 0.8019, 0.8943], ["O", "2i", 0.2266, 0.4815, 0.7964], ["O", "2i", 0.2804, 0.6544, 0.4394], ["O", "2i", 0.2682, 0.6217, 0.1126], ["O", "2i", 0.4804, 0.1154, 0.6952], ["O", "2i", 0.4898, 0.2436, 0.1134]], "relaxed_in": "r²SCAN", "starting_structure": "a calculated one from the Materials Project"}, "values": {"r²SCAN_gap_without_the_coupling_eV": 6.29, "r²SCAN_gap_with_the_coupling_eV": 6.29, "valence_top_at": "zone-boundary point k = (0, 0.5, 0)", "conduction_bottom_at": "Γ", "valence_spin_splitting_meV": 0, "valence_spin_splitting_coefficient_α_eV_Å": 0, "conduction_spin_splitting_meV": 0, "conduction_spin_splitting_coefficient_α_eV_Å": 0}, "ground_state": {"method": "r²SCAN", "program": "dft", "energy_above_hull_meV_per_atom": 0, "magnetic_order": "none"}, "notes_on_the_results": {"notes": ["Without the coupling, neither edge is a threefold level that lies clear of the other bands, so no split-off energy is given."]}, "run_times": {"this_property": ["r²SCAN+SOC single point with band energies (22 atoms, 36 k-points, with a search for the band edges over many further k-points): 21 s on 16 vCPUs (AMD EPYC)."]}}